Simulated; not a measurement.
{"formula": "U2NpO6", "space_group": "P-3m1", "property": "magnetic ground state among collinear orders", "method": {"name": "r²SCAN+U (U = 1 eV on uranium and 1 eV on Np)", "program": "dft", "known_error": "Our tests don't give its error for the magnetic order of a compound of Np or Pu, and it can choose the wrong order, or give one to a crystal that really has none."}, "notes": ["The moments are spins alone, and a site's is that within a sphere whose radius is about 0.4 of its atom's shortest bond.", "The values with spin–orbit coupling rest on a further run, with no atom moved and the spins started along c. All the others leave it out. A small change in an actinide's spin doesn't show that the coupling matters little.", "The moments on uranium and neptunium are the spins alone, without the orbital moment, which opposes the spin and is usually as large or larger. The real moments on uranium and neptunium, and their order, may be quite different, or they may vanish.", "In our tests on UO₂, CeO₂ and CeF₃, the gap in r²SCAN+U was about 1 to 3 eV too narrow (against the measured gaps in Chen and Kaltsoyannis, J. Phys. Chem. C 126, 11426, 2022; Lukens et al., Chemical Science, 2023; and Itoh et al., Journal of Luminescence, 2009)."], "caution": "Some of these results are doubtful; see the notes after them.", "structure": {"cell": {"a": 3.849, "c": 9.546}, "sites": [["U", "2d", "1/3", "2/3", 0.3319], ["Np", "1a", 0, 0, 0], ["O", "2c", 0, 0, 0.2484], ["O", "2d", "1/3", "2/3", 0.0823], ["O", "2d", "1/3", "2/3", 0.5846]], "relaxed_in": "r²SCAN+U (U = 1 eV on uranium and 1 eV on Np)", "starting_structure": "a calculated one from the Alexandria database"}, "values": {"magnetic_order": "ferromagnetic", "kind_of_order_is_decided_in_this_method": false, "net_moment_μB_per_formula_unit": 7.0, "magnetisation_T": 0.67, "site_moments_μB": {"U": 1.7, "Np": 2.71}, "with_spin_orbit": {"sizes_of_spin_moments_μB": {"U": 1.6, "Np": 2.59}, "net_spin_moment_μB_per_formula_unit": 6.65}, "without_it_on_the_same_k_points": {"sizes_of_spin_moments_μB": {"U": 1.7, "Np": 2.71}, "net_spin_moment_μB_per_formula_unit": 7.0}, "list_of_orders": [{"order": "parallel spins", "energy_meV_per_magnetic_atom": 0}, {"order": "spins opposed in none of the U–U pairs at 3.83 Å, none of the Np–U pairs at 3.84 Å and 1/3 of the U–U pairs at 3.88 Å", "energy_meV_per_magnetic_atom": 0.3}, {"order": "spins opposed in none of the U–U pairs at 3.83 Å, half of the Np–U pairs at 3.84 Å and 1/3 of the U–U pairs at 3.88 Å", "energy_meV_per_magnetic_atom": 3.1}, {"order": "Np opposed to U (spins opposed in none of the U–U pairs at 3.83 Å, all of the Np–U pairs at 3.84 Å and none of the U–U pairs at 3.88 Å)", "energy_meV_per_magnetic_atom": 5.3}, {"order": "spins opposed in all of the U–U pairs at 3.83 Å, all of the Np–U pairs at 3.84 Å and 1/3 of the U–U pairs at 3.88 Å", "energy_meV_per_magnetic_atom": 6.2}]}, "ground_state": {"method": "r²SCAN+U", "program": "dft", "energy_above_hull_meV_per_atom": 11}, "notes_on_the_results": {"notes": ["By their coarse meshes of k-points, the list's energies can be several meV off.", "The magnetic order is undecided, since the lowest states are too close to rank with confidence. One of them has opposed spins and no net moment, and the values are for another.", "This is the lowest state found from 13 collinear starts. The list's distances and energies, per U or Np atom, are from rougher runs with fewer k-points, on the structure relaxed from parallel spins. With the two compared states relaxed and with the full k-points, the best other state lies 0.3 meV per U or Np atom higher. The gap depends on the order: in r²SCAN+U and on the same k-points, another state, with opposed spins and no net moment, has a gap that is 0.18 eV wider. In the rougher runs, an opposed order at +3.4 meV per U or Np atom has a gap in r²SCAN+U that is 0.25 eV wider than parallel spins'. The list leaves out further states, from +3.4 up.", "An order of the f orbitals strains the crystal by up to 1.0% and shifts atoms by up to 0.03 Å, which is averaged out in the structure that is given. Before that averaging, U has 8 O at 2.33 to 2.41 Å; Np has 8 O (2 at 2.34, 2 at 2.36 and 4 at 2.37 Å).", "The electrons with a U may settle in several states, and this is the lowest that a search found in this cell. The orbitals with a U have less symmetry than the starting structure, and the atoms were free to follow. An order of f orbitals can distort a crystal far more here than it really does."]}}